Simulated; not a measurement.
{"formula": "Na2UHfN4", "space_group": "P2/m", "property": "refractive index and optical absorption", "method": {"name": "r²SCAN by independent particles, moved to HSE06's gap, without excitons, local fields, phonons or spin–orbit coupling", "program": "dft", "known_error": "In our tests on 54 crystals with direct gaps over 1.2 eV, it missed the refractive index measured below the gap by 3% on average, while Abbe numbers were about a quarter too high, and absorption near the edge was often only half the measured."}, "notes": ["The onsets share the error of HSE06's gap. In our three tests on gaps that end in an empty f level, HSE06 without spin–orbit coupling lay 0 to 1.1 eV above the measured optical gap.", "Coordinates of k are in the reciprocal axes of the conventional cell.", "The remaining notes are on the crystal's structure and ground state.", "In our tests against measurement, r²SCAN bound U₂N₃ too strongly, by 0.12 to 0.15 eV per atom, though it had UN's formation energy right.", "With spin–orbit coupling a gap in r²SCAN is usually too narrow, so it needn't be nearer the real one than the gap without."], "caution": "Some of these results are doubtful; see the notes after them.", "structure": {"cell": {"a": 5.713, "b": 3.413, "c": 5.925, "beta": 108.05}, "sites": [["Na", "1a", 0, 0, 0], ["Na", "1e", 0.5, 0.5, 0], ["U", "1f", 0, 0.5, 0.5], ["Hf", "1g", 0.5, 0, 0.5], ["N", "2m", 0.2256, 0, 0.6891], ["N", "2n", 0.2645, 0.5, 0.3129]], "relaxed_in": "r²SCAN", "starting_structure": "a calculated one from the Alexandria database"}, "values": {"refractive_index_at_long_wavelengths": 2.54, "electronic_permittivity": 6.45, "refractive_index_at_589_nm": 2.75, "refractive_index_at_589_nm_by_polarisation": {"nearly perpendicular to the ab plane": 2.3, "along b": 2.86, "at 3° from a": 3.03}, "birefringence_at_long_wavelengths": 0.591, "birefringence_at_589_nm": 0.734, "abbe_number": null, "onset_of_direct_absorption_at_1_per_μm_eV": 2.45, "onset_above_band_gap_eV": 0.18, "onset_of_direct_absorption_at_10_per_μm_eV": 3.09, "direct_absorption_at_589_nm_per_μm": 0, "efficiency_of_an_ideal_solar_cell_0.5_μm_thick_by_direct_absorption_percent": 11.1}, "ground_state": {"method": "r²SCAN", "program": "dft", "energy_above_hull_meV_per_atom": 0, "magnetic_order": "none"}, "notes_on_the_results": {"notes": ["Every transition is moved up by 1.08 eV, which makes the least direct gap 2.37 eV, as in HSE06. The band gap in HSE06 is 2.27 eV, and without phonons nothing is absorbed between the two.", "The transition across r²SCAN's least direct gap, at the zone-boundary point k = (0.5, 0, 0), is weak: its Kane energy 2|p|²/m is 0.08 eV, as a mean over polarisations. No transition at that point up to 3.0 eV higher has a mean Kane energy of 1 eV.", "Some polarisation reaches 1 per μm at 2.39 eV, and at 2.80 eV all of them do, a spread of 0.41 eV. The first polarisation lies at 36° from c and the last along b, 90° apart. In between, the strongest absorption falls back to 2.0 per μm, at 2.73 eV.", "Up to 9 eV, the mean ε₂, smoothed by 0.1 eV, has peaks of 6.8 at 4.6 eV, 7.2 at 5.4 eV and 5.2 at 7.4 eV.", "The mean index rises by 0.2103 from 656 to 486 nm, for an Abbe number of 8.3, which doesn't count, since the crystal absorbs at or near those wavelengths.", "Sunlight (AM1.5G) offers 9.4 mA/cm² above the band gap of 2.27 eV, of which a film 500 nm thick on a mirror, with no reflection at its front, absorbs 6.2 by direct transitions. With only the radiative loss of a perfect absorber with that gap, a film's efficiency would be 11.1%.", "With an empty 5f shell, the real absorption can begin far under HSE06's gap. UO₃'s begins about 1 eV under it (Wei et al., Chem. Sci. 16, 6744, 2025), and uranyl salts absorb from 2.5 eV (Skrodzki et al., Sci. Rep. 8, 11629, 2018), though our HSE06 gives UO₂F₂ a gap of 5.0 eV. If p, d or f levels of uranium form a band edge, spin–orbit coupling mixes them, which can brighten a weak or forbidden transition, though not one that parity forbids, and can shrink the spread between polarisations. r²SCAN misplaces the f levels of uranium, so the transitions from or to them are unreliable.", "Spin–orbit coupling, which is left out, narrows the least direct gap by 0.09 eV, and may move the onsets by as much.", "The remaining notes are on the crystal's structure and ground state.", "At its size, the gap in r²SCAN is typically 20 to 40% too narrow, by our tests, and can be under half the real one."]}, "run_times": {"this_property": ["HSE06 single point with band energies (8 atoms, 128 k-points, bands at 2 k-points): 46 s on 16 vCPUs (Intel Xeon).", "r²SCAN single point with independent-particle optics (8 atoms, 144 k-points, 72-point k-mesh for the optics, 81 bands, k·p interpolation between the k-points): 73 s on 4 vCPUs (Intel Xeon).", "r²SCAN single point with independent-particle optics (8 atoms, 144 k-points, 1 k-point for the optics, 28 empty bands): 27 s on 4 vCPUs (Intel Xeon).", "Together these used 19 vCPU-minutes."]}}